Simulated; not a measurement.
{"formula": "BiTeI", "space_group": "P2_1/m", "property": "self-trapping of a carrier as a small polaron", "of": {"carrier": "hole"}, "method": {"name": "r²SCAN+rVV10 supercell at one k-point, searched from several distortions in PBEsol, with the carrier's self-interaction avoided by taking its energy from an orbital of the distorted, neutral cell and its forces from a run with a twentieth of it", "program": "VASP 6.6.1, with our DFT code for the permittivities", "known_error": "In 34 cases in oxides and halides, of which only three were free holes, it agreed with measurement on whether a carrier traps itself."}, "notes": ["A starting distortion around a single atom was calculated for Te, I and Bi.", "The values leave out spin–orbit coupling.", "The remaining notes are on the crystal's structure and ground state.", "Without spin–orbit coupling, the gap in r²SCAN+rVV10 of a compound of Pb, Bi or Po can be far wider than the real one, as it is in PbTe and Bi₂Te₃.", "With spin–orbit coupling a gap in r²SCAN+rVV10 is usually too narrow, so it needn't be nearer the real one than the gap without."], "values": {"trapping_energy_eV": 0.0}, "structure": {"cell": {"a": 6.97, "b": 4.36, "c": 7.677, "beta": 90.81}, "sites": [["Bi", "2e", 0.0129, 0.25, 0.2288], ["Te", "2e", 0.7359, 0.25, 0.9208], ["I", "2e", 0.273, 0.25, 0.5887]], "relaxed_in": "r²SCAN+rVV10", "starting_structure": "a calculated one from the Alexandria database"}, "ground_state": {"method": "r²SCAN+rVV10", "program": "our DFT code", "energy_above_hull_meV_per_atom": 10, "magnetic_order": "none"}, "notes_on_the_results": {"notes": ["The supercell has 48 atoms, and its images lie 13.5 Å apart. In that cell, at one mean-value k-point, away from Γ, VASP relaxed five starting distortions with PBEsol, in which none bound the hole, and then the likeliest of them with r²SCAN+rVV10. In r²SCAN+rVV10, at that k-point, the undistorted cell's highest filled orbital is 67% on Te, 22% on Bi and 11% on I, counting only what lies within spheres about the atoms.", "No self-trapped hole was found. From the likeliest starting structure it spread too far to count as localised in both functionals, even when the forces that it exerts on the atoms were artificially increased. So the trapping energy is given as 0. A large polaron, wider than the cell, isn't ruled out.", "The remaining notes are on the crystal's structure and ground state.", "The crystal lies 10 meV per atom above another structure of this formula, one from the Materials Project in space group P3m1."]}, "run_times": {"this_property": ["Our DFT code, r²SCAN single point, 2 runs (6 atoms): 10 s (48 k-points) and 14 s (168 k-points) on 4 vCPUs (Intel Xeon).", "Our DFT code, r²SCAN single point with band energies, 3 runs (6 atoms, 48 k-points): from 14 s (bands at 36 k-points) to 26 s (bands at 95 k-points) on 4 vCPUs (Intel Xeon), summing to 54 s.", "Our DFT code, r²SCAN DFPT Γ-point phonons, permittivity and Born charges with their ground state (6 atoms, 72 k-points, 270-point k-mesh for the density and further k-points of its own for the field's response): 55 s on 16 vCPUs (AMD EPYC).", "pydefect, finite-size charge corrections: 4 s on 4 vCPUs (AMD EPYC)."]}}